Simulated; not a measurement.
{"defect": "a vacancy of O", "passivant": "F", "place": "2.9 Å into the amorphous In₃GaZn₂O₈ from interface 1, amorphous In₃GaZn₂O₈ under amorphous HfO₂", "stack": "amorphous HfO₂ on amorphous In₃GaZn₂O₈", "series": ["the passivants of one O vacancy (at O227, a vacancy of O) in a stack of amorphous HfO₂ on amorphous In₃GaZn₂O₈, by the passivant", "F at the O vacancy of amorphous In₃GaZn₂O₈ in a stack of amorphous HfO₂ on amorphous In₃GaZn₂O₈, by its depth at interface 1, amorphous In₃GaZn₂O₈ under amorphous HfO₂", "F, at the vacancy that O227 leaves in a stack of amorphous HfO₂ on amorphous InGa₃Zn₂O₈, and in stacks made from the same glass, by the channel's share of In among In and Ga"], "model": "The clean cell has 260 atoms and is 11.0 × 11.0 Å in the plane. It repeats 14 Å of amorphous In₃GaZn₂O₈ and 12 Å of amorphous HfO₂, with no vacuum. The periodic stack has 14 Å of amorphous In₃GaZn₂O₈ and 12 Å of amorphous HfO₂, with two abrupt interfaces and no hydrogen. Both glasses were melted and quenched together, with walls to keep their cations from mixing, on the learned potential NEP89, and then annealed on the learned potential PET-MAD, while a restraint kept the layers from polarising along the normal. This one was chosen from 8 that r²SCAN relaxed, by their energies, gaps, built-in fields and odd coordinations. It was quenched as InGaZnO₄, and In then replaced half of the Ga, evenly in depth and on the sites with more neighbours. r²SCAN aged it by keeping whichever of 812 local disturbances lowered it, and relaxed its atoms and its period at a fixed area. The glass rearranged on that replacement, with atoms moving by up to 2.3 Å, so a site may have other neighbours than in the InGaZnO₄ stack. The disorder of so small a cell leaves a built-in field of about 0.4 V/nm in the amorphous In₃GaZn₂O₈, in r²SCAN. It is one model of many possible local structures.", "method": "Plane-wave PAW DFT in our DFT code, with waves that fade out about a cutoff of 510 eV and end at 561, the one k-point (¼, ¼, ¼) and 0.01 eV of Gaussian smearing. The meta-GGA r²SCAN and the screened hybrid HSE06 each relaxed all the atoms, at a fixed lattice. The learned potential PET-MAD, which knows no charge, relaxed 54 starts of the bare defect and 46 with the passivant, and proposed their forms. Rough neutral single points, and then the relaxed states' orbitals, suggested which charges could be stable with the Fermi level between about -0.2 and 2.5 eV on HSE06's scale below. No charge past ±4 was tried, nor past ±2 in a cell that differs from the clean one only by an O atom or an added H. r²SCAN relaxed the likeliest forms, and any that were built by rule, with the charge +2, +1 or 0 when bare and +1 or 0 with the passivant. In each charge that the bare defect or the passivated one held, it also relaxed any new form among the lowest two that another learned potential found from those forms and 32 or more distortions. For the bare and the passivated defect that search had two rounds, whose starts and forms are counted together, repeats included. The second had more and other distortions, and handed up to twice as many forms to r²SCAN. HSE06 relaxed the lowest of them, and further starts. Each charge's lowest state was then solved again with a free spin and a search for lower electronic states. A charge counts only if it stays at the defect, and its periodic images are removed by this study's own solution of Komsa and Pasquarello's model for layered dielectrics. The single points are only of the charges that HSE06 holds. So small a cell can't show a shallow level. A layer's band edges are calculated apart, in the same functional on a k-mesh, and lined up by the potential at its inner atoms. They are the bulk material's, and lack a thin layer's confinement, though a monolayer's are those of the lone sheet. A crystal's have r²SCAN's shift from spin–orbit coupling, which nothing else has, and a glass's lie in the tails of its bands. No energy has vibrations or temperature.", "known_errors": "Against 10 measured activation energies of H₂'s reaction with dangling bonds and of the H's loss, with zero-point terms, HSE06 was 0.35 eV off on average (16% of their size). That missed our marks, but beat predicting no change between like cases. The others' mean misses were: HISS 0.36 eV (17%), r²SCAN 0.39 eV (18%). At the Si and Ge of a channel, its barriers counted from H₂ in the gas were on average 0.33 eV too low (21%), and its energies to free an H atom 0.48 eV too high (18%). Some of the measured barriers count from H₂ dissolved in the oxide, which could move that first error by 0.1 eV (6%) either way. Those are all in Si, SiGe, SiC or SiO₂, and no other material's, passivant's or step's energy was checked. r²SCAN's anharmonic X–H stretches were on average 2.6% from 12 measured ones, some of them on free surfaces. That failed our check, as it did no better between like cases than predicting no change. Against 10 measured levels of dangling bonds at Si and SiC under SiO₂, HSE06 was 0.58 eV off on average (28% of the gap). That failed our check, as it did no better between like cases than predicting no change. On Si its +1/0 levels were on average 0.31 eV too low (28%), and its 0/−1 levels 0.13 eV too high (12%). On SiC those of a C adatom over a second-layer C, which may not be the measured centre, were 2.01 eV too high (62%). Against 46 measured levels of main-group defects in bulk crystals, placed in the middle of such stacks' channels, HSE06 gave a value for 43, and was 0.13 eV off on average (7% of the gap). That missed our marks, but beat predicting no change between like cases. Against 24 measured levels of transition metals placed likewise, HSE06 was 0.18 eV off on average (13% of the gap). That passed our check. Against 9 measured levels in insulators, which are less surely assigned, HSE06 gave a value for 7, and was 0.54 eV off on average (8% of the insulator's calculated gap), mostly too low. That missed our marks, but beat predicting no change between like cases. Against 36 measured valence offsets at insulators, HSE06 was 0.73 eV off on average (36% of their size), mostly too low. That missed our marks, but beat predicting no change between like cases. HSE06's isotropic hyperfine couplings were a median of 22% from 9 measured ones. That missed our marks, but beat predicting no change between like cases. A 4×4 k-mesh moved r²SCAN's formation energies of seven defects by up to 0.03 eV (about 1%) in a stack on Si that is 12 Å wide, and a Si vacancy's by 0.18 eV (about 5%) in one of 11 Å. The search for forms had one round unless the method says two, and it can miss a lower one, above all in a glass. After one round, a harder search put some charge over 0.1 eV lower in r²SCAN in 18 of 70 random defects, by 0.55 eV on average (19% of those formation energies) and up to 1.3. After two, a third round did so in 8 of 50 others, by 0.47 eV on average (23% of those formation energies) and up to 1.0. A state with fewer than two unpaired electrons had our DFT code's light search for lower electronic states, and its standard one lowered none of 180 such states. In 139 defects, VASP's r²SCAN levels on the same structures differed by 0.02 eV on average (0.8% of the first layer's HSE06 gap). In 73 cases drawn at random, a wider search from another seed found a passivated form over 0.1 eV lower in r²SCAN for 21, by up to 3.44 eV (74% of its binding energy). In 69 cases, VASP's r²SCAN binding energy on the same structures differed by 0.03 eV on average (0.5%).", "notes": ["The lone interstitial: In HSE06's charge −1 it brings the new bonds In5–O260, In6–F261, In25–F261, In27–O240, In36–O222, Zn49–O99 and Hf144–O195. Charge +1 is lower in part of the gap, with holes in a new bond between two of the stack's anions beside the F. At the valence edge only the ion is used, since such a glass can trap holes in that way by itself.", "Bare: In HSE06's charge +2 the stack has rebonded well beyond the defect, and an atom over 5 Å away has moved by over 1 Å. Its energy and levels include that rearrangement.", "Bare: No vacancy was annealed. An ionic glass can close up around an ionised one, so charge +2 may reach lower forms, which would raise its levels. In two bulk cells of amorphous IGZO, anneals gained 0.5 to 0.9 eV, though much of that may have been the glass's own ageing.", "Bare: A level within about 1 eV of an edge of amorphous In₃GaZn₂O₈ may be that of a carrier which the glass traps by itself, beside the defect.", "Bare: At a level outside the gap of amorphous In₃GaZn₂O₈, one of the two charges would in time give its carrier to those bands. It stays at the defect here, since this thin cell's gap is wider or its own atoms hold it.", "With the passivant: Other charges were tried only in r²SCAN, which gave none that HSE06 took up. This cell can't show a shallow level.", "Bare: In a separate study, in a cell of twice the area, charge +1 didn't stay at the defect or gave no result, so it may be bound only by the small cell.", "Bare: In HSE06's charge +2 the atoms that have moved or rebonded reach nearly or right across the cell, so that form may need its own periodic images. "], "conventions": "Edges, levels and orbitals count from each functional's own valence edge of amorphous In₃GaZn₂O₈, where that layer comes nearest to the bare defect, though a lone interstitial inside that layer counts from the edge at its own place. A built-in field makes that edge vary with depth, which moves any energy that changes the charge. A binding energy is what it takes to remove the passivant, and a reaction energy is negative where passivation gives energy off. An energy at an edge or at mid-gap has the Fermi level there in amorphous In₃GaZn₂O₈, and each defect in its lowest held charge. Atoms keep their numbers in the clean stack, added ones follow those, and z runs across the layers. Each near atom is at its periodic image nearest the defect, so a bond may cross the cell's edge. An IAO charge is an atom's charge in our DFT code's intrinsic atomic orbitals.", "band_edges_eV": {"HSE06": {"amorphous In₃GaZn₂O₈": {"valence": 0.0, "conduction": 2.26}, "amorphous HfO₂": {"valence": -0.3, "conduction": 5.26}}, "HISS": {"amorphous In₃GaZn₂O₈": {"valence": 0.0, "conduction": 3.19}, "amorphous HfO₂": {"valence": -0.34, "conduction": 6.02}}, "TASK": {"amorphous In₃GaZn₂O₈": {"valence": 0.0, "conduction": 2.07}, "amorphous HfO₂": {"valence": -0.47, "conduction": 4.85}}, "r²SCAN": {"amorphous In₃GaZn₂O₈": {"valence": 0.0, "conduction": 1.18}, "amorphous HfO₂": {"valence": -0.39, "conduction": 4.05}}}, "binding_energy_eV": {"against a free F atom": {"with both in charge +1": {"HSE06": 5.33, "HISS": 5.6}, "at the valence edge": {"HSE06": 2.45, "HISS": 2.26, "r²SCAN": 3.65}, "at mid-gap": {"HSE06": 3.58, "HISS": 3.85, "r²SCAN": 4.24}, "at the conduction edge": {"HSE06": 4.71, "HISS": 5.34, "r²SCAN": 4.83}}, "against interstitial F, as found at one place 5.4 Å into the amorphous In₃GaZn₂O₈": {"at the valence edge, with that as the fluoride ion": {"HSE06": 1.92, "r²SCAN": 1.83}, "at mid-gap, with that as the fluoride ion": {"HSE06": 1.92, "r²SCAN": 1.83}, "at the conduction edge, with that as the fluoride ion": {"HSE06": 1.92, "r²SCAN": 1.83}, "at mid-gap, with that in its lowest charge, which in HSE06 is +1": {"HSE06": 1.4, "r²SCAN": 1.83}}}, "reaction_energy_at_mid-gap_eV": {"exchanging atoms with F₂ molecules": {"HSE06": -2.8, "HISS": -3.2, "r²SCAN": -3.39}, "from HF, giving off 1/2 H₂": {"HSE06": 0.1, "HISS": -0.16, "r²SCAN": -0.57}}, "effect on the gap of amorphous In₃GaZn₂O₈": {"bare, it has the charge +2 across the gap, as a fixed charge or an ionised donor; with the passivant, it has the charge +1 across the gap, as a fixed charge or an ionised donor": ["HSE06", "r²SCAN"], "bare, it has a deep level in the gap; with the passivant, it has the charge +1 across the gap, as a fixed charge or an ionised donor": ["HISS"]}, "lowest_held_charges_as_the_Fermi_level_rises_through_that_gap": {"bare": {"HSE06": ["+2"], "HISS": ["+2", "0"], "TASK": ["+2", "0"], "r²SCAN": ["+2"]}, "passivated": {"HSE06": ["+1"], "HISS": ["+1"], "r²SCAN": ["+1"]}}, "charge_transition_levels_eV": {"bare": {"+2/+1, which are never the lowest together in HSE06": {"HSE06": 2.88, "HISS": 3.35, "TASK": 2.46}, "+2/0": {"HSE06": 2.6, "HISS": 3.14, "TASK": 2.02, "r²SCAN": 1.75}, "+1/0, which are never the lowest together in HSE06": {"HSE06": 2.33, "HISS": 2.92, "TASK": 1.59}}, "passivated": "No deep level was found."}, "agreement_of_the_functionals": {"spread_of_the_binding_energy_at_mid-gap": "0.66 eV, or 18% of HSE06's binding energy", "all_give_the_reaction_with_the_elements_one_sign": true, "all_give_one_effect_on_the_gap": false}, "bare_at_mid-gap_in_HSE06": [{"charge": "+2", "net_spin_moment_mu_B": 0, "atoms": [{"atom": "Ga12", "bonds_angstrom": {"O212": 1.877, "O196": 1.888, "O112": 1.921, "O95": 1.995, "O218": 2.017}, "iao_charge": 1.06, "iao_charge_in_the_clean_stack": 1.05}, {"atom": "Ga20", "bonds_angstrom": {"O83": 1.875, "O197": 1.884, "O112": 1.96, "O82": 1.966, "O218": 1.995}, "iao_charge": 1.04, "iao_charge_in_the_clean_stack": 1.03}, {"atom": "In21", "bonds_angstrom": {"O85": 2.047, "O109": 2.14, "O237": 2.152, "O82": 2.24, "O213": 2.261}, "iao_charge": 1.16, "iao_charge_in_the_clean_stack": 1.2}, {"atom": "In26", "bonds_angstrom": {"O95": 2.046, "O251": 2.048, "O105": 2.113, "O211": 2.375, "O112": 2.379, "O191": 2.41}, "iao_charge": 1.23, "iao_charge_in_the_clean_stack": 1.19}, {"atom": "In9", "bonds_angstrom": {"O132": 2.078, "O260": 2.116, "O65": 2.131, "O121": 2.188, "O83": 2.263, "O250": 2.28}, "iao_charge": 1.17, "iao_charge_in_the_clean_stack": 1.18}, {"atom": "O218", "bonds_angstrom": {"Ga20": 1.995, "Ga12": 2.017, "Zn42": 2.067, "In15": 2.285}, "bond_angles_degrees": [96.0, 96.5, 104.0, 110.7, 117.0, 127.7], "iao_charge": -0.89, "iao_charge_in_the_clean_stack": -0.91}, {"atom": "In34", "bonds_angstrom": {"O188": 2.004, "O114": 2.149, "O115": 2.181, "O196": 2.182, "O95": 2.44}, "iao_charge": 1.21, "iao_charge_in_the_clean_stack": 1.19}, {"atom": "O209", "bonds_angstrom": {"Zn59": 1.866, "In33": 2.037, "In29": 2.181}, "bond_angles_degrees": [98.1, 99.3, 136.7], "iao_charge": -0.98, "iao_charge_in_the_clean_stack": -0.98}], "distances_across_the_defect_angstrom": {"Ga12–Ga20": 2.99, "Ga12–In26": 3.23, "Ga20–In21": 3.72, "Ga20–In26": 3.85, "Ga12–In21": 4.43, "In21–In26": 4.45}, "new_bonds_angstrom": {"Ga12–O218": 2.02, "In15–O250": 2.36, "In21–O109": 2.14, "In26–O112": 2.38, "In29–O209": 2.18}, "broken_bonds_angstrom": {"In9–O218": 3.58, "In34–O209": 2.92, "Zn42–O112": 3.59, "Zn47–O188": 3.18, "O109–Hf147": 3.38, "Hf170–O229": 2.97}, "largest_move_of_a_host_atom_angstrom": {"within 5 Å": 1.29, "beyond": 1.07}, "included_correction_for_periodic_images_eV": 0.17}], "passivated_in_HSE06": [{"charge": "+1", "net_spin_moment_mu_B": 0, "atoms": [{"atom": "F261", "bonds_angstrom": {"In21": 2.133, "Ga12": 2.171, "In26": 2.316}, "bond_angles_degrees": [90.3, 112.8, 141.0], "iao_charge": -0.49}], "new_bonds_angstrom": {"Ga12–F261": 2.17, "In21–F261": 2.13, "In26–F261": 2.32}, "largest_move_of_a_host_atom_angstrom": {"within 5 Å": 0.18, "beyond": 0.13}, "included_correction_for_periodic_images_eV": 0.06, "near_atoms_angstrom": {"F261": [0.0, 0.0, 0.0], "In21": [0.1, 1.23, 1.74], "Ga12": [0.76, -1.88, -0.78], "In26": [-2.16, -0.64, -0.52], "Ga20": [1.58, 1.23, -1.31], "O112": [1.24, -0.58, -2.07], "O95": [-1.02, -2.33, -0.34], "O82": [1.73, 1.98, 0.54], "O251": [-2.39, 1.39, -0.34], "O237": [1.63, -0.16, 2.34], "O197": [0.03, 2.31, -1.75], "O85": [-1.31, 0.09, 2.6], "O212": [1.8, -2.42, 0.64], "O211": [-1.55, -0.11, -2.71], "O218": [3.29, 0.36, -0.82], "O213": [-0.98, 3.05, 1.54], "Ga8": [0.06, -0.6, -3.52]}}], "higher_forms_with_the_passivant": {"charge +1": {"HSE06": [{"eV_higher": 0.04, "net_spin_moment_mu_B": 0, "new_bonds_angstrom": {"Ga12–F261": 2.16, "In21–O109": 2.26, "In26–F261": 2.27}, "broken_bonds_angstrom": {"O109–Hf147": 3.46}}]}}, "charges_tried_and_not_held_with_the_passivant": {"r²SCAN": {"0": "an electron lay in the stack's own empty states, wholly or in part"}}, "run_times": ["r²SCAN relaxation in our DFT code, 46 runs (259 to 261 atoms): 135 to 1,061 s each on 16 vCPUs (AMD EPYC, Intel Xeon).", "search of the defect's forms with the learned potential PET-MAD, 6 runs (259 to 261 atoms): 294 to 1,194 s each on 16 vCPUs (AMD EPYC, Intel Xeon).", "r²SCAN single point with a search for lower states in our DFT code, 10 runs (259 to 261 atoms): 171 to 340 s each on 32 vCPUs (AMD EPYC, Intel Xeon).", "r²SCAN rough single points on the proposed forms in our DFT code, 14 runs (259 to 261 atoms): 128 to 311 s each on 16 vCPUs (AMD EPYC, Intel Xeon).", "relaxations with a learned potential, and not DFT, 12 runs (259 to 261 atoms): 8 to 18 s each on one shared H100.", "HSE06 relaxation in our DFT code, 6 runs (259 to 261 atoms): 26 to 39 s each on one H200.", "HSE06 single point with a search for lower states in our DFT code (260 atoms): 1,199 s on 32 vCPUs (AMD EPYC).", "HSE06 relaxation in our DFT code, 4 runs (259 to 261 atoms): 25 to 52 s each on one H100.", "HSE06 single point with a search for lower states in our DFT code, 3 runs (259 to 261 atoms): 58 to 63 s each on one H200.", "HSE06 single point with a search for lower states in our DFT code, 4 runs (259 to 261 atoms): 63 to 82 s each on one H100.", "HISS single point with a search for lower states in our DFT code, 4 runs (259 to 260 atoms): 78 to 100 s each on one H200.", "HISS single point with a search for lower states in our DFT code (260 atoms): 1,479 s on 32 vCPUs (AMD EPYC).", "TASK single point with a search for lower states in our DFT code, 4 runs (259 to 260 atoms): 177 to 340 s each on 32 vCPUs (AMD EPYC).", "HSE06 relaxation in our DFT code (261 atoms): 315 s on 32 vCPUs (AMD EPYC)."]}